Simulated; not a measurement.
{"series": "A molecule breaks one of a surface atom's bonds (the etchant: HF; the proton's relay: HF; the surface: Si(100)-(2×1), with one H on each dimer atom; the site: 1; the atom's end groups: F; the atom's bonds to the solid: 3; the kind of bond: one to the solid)", "what_changes": "the bond", "about": "These values are gathered from the members' own records, and the series may have further members that aren't given here. A pair of members is compared in the methods that have both. The methods disagree on it if two put it in opposite orders, each by more than any stated margin, and it's otherwise too close to tell if one is within that margin. Signs are counted likewise. A percentage is null where the mean size is within the margin. Agreement between methods doesn't show that they're right.", "quantities": [{"quantity": "the adsorption energy, in eV", "methods_and_checks": ["Plane-wave PAW DFT on slabs in the DFT code, with no zero-point terms. A learned potential proposed the structures, r²SCAN+rVV10 converged them, and any other method is a single point on those. Where 17 saddles from the same search were set against experiments, mostly for small molecules on silicon and metals, r²SCAN+rVV10's energy from the gas was off by 0.38 eV on average (70% of their mean size), and too low in 16. Against seven measured activation energies of eliminations from silanes, halodisilanes and germanes in the gas, r²SCAN+rVV10 with zero-point terms was off by 0.18 eV on average (8%), and missed our mark on the changes between like reactions (0.28 eV off, or about 100% of their mean size). On those molecules ωB97M-V (7%) and CCSD(T) (5%) met our marks. The highest step of one atom's removal didn't predict the measured activation energies of eight whole etches of Si and SiO₂, and missed our mark. Three of those, all by halogens or their atoms, had a stage for which no path to a stable product was found, and the other five were off by 0.8 eV on average (about 80%). RPBE has no dispersion term, so can put a state that dispersion binds, as it does a large adsorbed molecule, far too high. The methods' agreement is therefore also counted without it. A value “on a cluster” is a hybrid's on the slab, corrected to the named method on a cluster that is cut from it, and so isn't independent of that hybrid's."], "members": [{"member": "to *Si (a back bond)", "note": "Its own record lists a doubt. On its path the second molecule reacts by itself, and relays no proton, and the first only takes its place afterwards.", "r²SCAN+rVV10": -0.79, "CCSD(T) on a cluster": -0.7, "HSE06-D3(BJ)": -0.69, "rev-vdW-DF2": -0.7, "RPBE": -0.21, "ωB97M-V": -0.74}, {"member": "to *SiH (a dimer bond)", "note": "Its own record lists a doubt. The surface after the step has H84 on the far side of Si52 from the bond that parted.", "r²SCAN+rVV10": -0.73, "rev-vdW-DF2": -0.65, "RPBE": -0.26}]}, {"quantity": "the reaction energy, in eV", "methods_and_checks": ["Plane-wave PAW DFT on slabs in the DFT code, with no zero-point terms. A learned potential proposed the structures, r²SCAN+rVV10 converged them, and any other method is a single point on those. Where 17 saddles from the same search were set against experiments, mostly for small molecules on silicon and metals, r²SCAN+rVV10's energy from the gas was off by 0.38 eV on average (70% of their mean size), and too low in 16. Against seven measured activation energies of eliminations from silanes, halodisilanes and germanes in the gas, r²SCAN+rVV10 with zero-point terms was off by 0.18 eV on average (8%), and missed our mark on the changes between like reactions (0.28 eV off, or about 100% of their mean size). On those molecules ωB97M-V (7%) and CCSD(T) (5%) met our marks. The highest step of one atom's removal didn't predict the measured activation energies of eight whole etches of Si and SiO₂, and missed our mark. Three of those, all by halogens or their atoms, had a stage for which no path to a stable product was found, and the other five were off by 0.8 eV on average (about 80%). RPBE has no dispersion term, so can put a state that dispersion binds, as it does a large adsorbed molecule, far too high. The methods' agreement is therefore also counted without it. A value “on a cluster” is a hybrid's on the slab, corrected to the named method on a cluster that is cut from it, and so isn't independent of that hybrid's."], "members": [{"member": "to *Si (a back bond)", "note": "Its own record lists a doubt. On its path the second molecule reacts by itself, and relays no proton, and the first only takes its place afterwards.", "r²SCAN+rVV10": -0.87, "CCSD(T) on a cluster": -0.79, "HSE06-D3(BJ)": -0.64, "rev-vdW-DF2": -0.74, "RPBE": -0.33, "ωB97M-V": -0.89}, {"member": "to *SiH (a dimer bond)", "note": "Its own record lists a doubt. It's to the lowest product found. The path's own is +0.37 eV in r²SCAN+rVV10.", "r²SCAN+rVV10": -1.59, "CCSD(T) on a cluster": -1.57, "HSE06-D3(BJ)": -1.38, "rev-vdW-DF2": -1.43, "RPBE": -0.97, "ωB97M-V": -1.64}], "agreement": {"margin": 0.03, "all methods but CCSD(T) on a cluster and RPBE": {"on_each_member's_sign": {"agree": 2, "disagree": 0}, "on_each_pair's_order": {"agree": 1, "disagree": 0}}, "all methods": {"on_each_member's_sign": {"agree": 2, "disagree": 0}, "on_each_pair's_order": {"agree": 1, "disagree": 0}}, "HSE06-D3(BJ) against r²SCAN+rVV10": {"on_each_member's_sign": {"agree": 2, "disagree": 0}, "on_each_pair's_order": {"agree": 1, "disagree": 0}, "mean_difference": 0.22, "mean_absolute_difference_as_percent_of_the_mean_size": 17.9, "mean_absolute_difference_in_changes_between_members_as_percent_of_their_mean_size": 2.8}, "rev-vdW-DF2 against r²SCAN+rVV10": {"on_each_member's_sign": {"agree": 2, "disagree": 0}, "on_each_pair's_order": {"agree": 1, "disagree": 0}, "mean_difference": 0.145, "mean_absolute_difference_as_percent_of_the_mean_size": 11.8, "mean_absolute_difference_in_changes_between_members_as_percent_of_their_mean_size": 4.2}, "ωB97M-V against r²SCAN+rVV10": {"on_each_member's_sign": {"agree": 2, "disagree": 0}, "on_each_pair's_order": {"agree": 1, "disagree": 0}, "mean_difference": -0.035, "mean_absolute_difference_as_percent_of_the_mean_size": 2.8, "mean_absolute_difference_in_changes_between_members_as_percent_of_their_mean_size": 4.2}, "CCSD(T) on a cluster against r²SCAN+rVV10": {"on_each_member's_sign": {"agree": 2, "disagree": 0}, "on_each_pair's_order": {"agree": 1, "disagree": 0}, "mean_difference": 0.05, "mean_absolute_difference_as_percent_of_the_mean_size": 4.1, "mean_absolute_difference_in_changes_between_members_as_percent_of_their_mean_size": 8.3}, "RPBE against r²SCAN+rVV10": {"on_each_member's_sign": {"agree": 2, "disagree": 0}, "on_each_pair's_order": {"agree": 1, "disagree": 0}, "mean_difference": 0.58, "mean_absolute_difference_as_percent_of_the_mean_size": 47.2, "mean_absolute_difference_in_changes_between_members_as_percent_of_their_mean_size": 11.1}}}]}